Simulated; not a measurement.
{"formula": "SrLaCuTe2S", "space_group": "Cmcm", "property": "infrared spectrum", "method": {"name": "r²SCAN+rVV10, from the harmonic vibrations at Γ and the Born charges, with the response to a field in r²SCAN", "program": "dft", "known_error": "In our tests of r²SCAN on 200 measured infrared and Raman lines of 41 crystals, half of the frequencies were within 1.6% and nine in ten within 7%, soft ones worst, but no intensity was compared with a measurement."}, "notes": ["By symmetry, the optical modes are 5Ag + 4B1g + B2g + 5B3g, seen in Raman spectra alone; 6B1u + 6B2u + 4B3u, seen in infrared spectra alone; and 2Au, seen in neither.", "Only a few kinds of bond are examined in naming a mode's motion, so it may also stretch others.", "The lines are at their harmonic, transverse frequencies. Stability away from Γ wasn't calculated. Intensities are areas, averaged over directions and for a mole of the formula as it's written. A relative one has the largest as 100, and is null where symmetry forbids the line. Brackets give the direction of the field that is absorbed. Only the main shares of the kinetic energy are given.", "The values leave out spin–orbit coupling.", "The remaining notes are on the crystal's structure and ground state.", "r²SCAN+rVV10 puts Cu's and Ag's filled d levels too high, so such a compound's gap is typically 0.6 to 1.1 eV too narrow, and can close.", "With spin–orbit coupling a gap in r²SCAN+rVV10 is usually too narrow, so it needn't be nearer the real one than the gap without."], "structure": {"cell": {"a": 4.302, "b": 14.271, "c": 10.925}, "sites": [["Sr", "4c", 0, 0.2812, 0.25], ["La", "4a", 0, 0, 0], ["Cu", "4c", 0, 0.5253, 0.25], ["Te", "8f", 0, 0.3481, 0.5747], ["S", "4c", 0, 0.9353, 0.25]], "relaxed_in": "r²SCAN+rVV10", "starting_structure": "a calculated one from the Open Quantum Materials Database"}, "values": {"infrared_active_lines": 16, "strongest_line_cm-1": 239, "its_intensity_km_per_mol": 441, "total_intensity_km_per_mol": 1533, "highest_polar_longitudinal_frequency_cm-1": 277, "lines": [{"frequency_cm-1": 25, "symmetry": "B3u (∥ a)", "relative_intensity": 3, "raman_active": false, "kinetic_energy": "Cu 89%", "motion": "stretches Cu–S"}, {"frequency_cm-1": 26, "symmetry": "B1g", "relative_intensity": null, "raman_active": true, "kinetic_energy": "Cu 98%", "motion": "stretches Cu–S"}, {"frequency_cm-1": 51, "symmetry": "Au", "relative_intensity": null, "raman_active": false, "kinetic_energy": "Te 62%, La 38%"}, {"frequency_cm-1": 55, "symmetry": "B1u (∥ c)", "relative_intensity": 0, "raman_active": false, "kinetic_energy": "Te 48%, La 39%"}, {"frequency_cm-1": 72, "symmetry": "B1g", "relative_intensity": null, "raman_active": true, "kinetic_energy": "Sr 64%, Te 27%"}, {"frequency_cm-1": 74, "symmetry": "Ag", "relative_intensity": null, "raman_active": true, "kinetic_energy": "Cu 42%, Te 29%, Sr 24%"}, {"frequency_cm-1": 74, "symmetry": "B3g", "relative_intensity": null, "raman_active": true, "kinetic_energy": "Te 65%, Sr 21%"}, {"frequency_cm-1": 79, "symmetry": "B2u (∥ b)", "relative_intensity": 5, "raman_active": false, "kinetic_energy": "Te 54%, Cu 29%"}, {"frequency_cm-1": 85, "symmetry": "B1u (∥ c)", "relative_intensity": 12, "raman_active": false, "kinetic_energy": "La 48%, Te 38%"}, {"frequency_cm-1": 86, "symmetry": "B3g", "relative_intensity": null, "raman_active": true, "kinetic_energy": "Sr 53%, Cu 24%, Te 22%"}, {"frequency_cm-1": 90, "symmetry": "B1u (∥ c)", "relative_intensity": 11, "raman_active": false, "kinetic_energy": "Sr 73%, La 16%"}, {"frequency_cm-1": 93, "symmetry": "B3u (∥ a)", "relative_intensity": 0, "raman_active": false, "kinetic_energy": "Sr 69%, La 24%"}, {"frequency_cm-1": 96, "symmetry": "Ag", "relative_intensity": null, "raman_active": true, "kinetic_energy": "Sr 56%, Te 37%"}, {"frequency_cm-1": 99, "symmetry": "B2g", "relative_intensity": null, "raman_active": true, "kinetic_energy": "Te 100%"}, {"frequency_cm-1": 106, "symmetry": "B2u (∥ b)", "relative_intensity": 17, "raman_active": false, "kinetic_energy": "Sr 55%, La 22%, Te 22%"}, {"frequency_cm-1": 111, "symmetry": "B1g", "relative_intensity": null, "raman_active": true, "kinetic_energy": "Te 73%, Sr 24%"}, {"frequency_cm-1": 121, "symmetry": "B3g", "relative_intensity": null, "raman_active": true, "kinetic_energy": "Te 60%, Sr 25%"}, {"frequency_cm-1": 121, "symmetry": "B2u (∥ b)", "relative_intensity": 7, "raman_active": false, "kinetic_energy": "La 48%, Cu 22%, Te 16%"}, {"frequency_cm-1": 121, "symmetry": "Au", "relative_intensity": null, "raman_active": false, "kinetic_energy": "La 62%, Te 38%"}, {"frequency_cm-1": 125, "symmetry": "B3u (∥ a)", "relative_intensity": 37, "raman_active": false, "kinetic_energy": "Te 47%, La 45%"}, {"frequency_cm-1": 129, "symmetry": "Ag", "relative_intensity": null, "raman_active": true, "kinetic_energy": "Te 79%, Sr 17%"}, {"frequency_cm-1": 132, "symmetry": "B1u (∥ c)", "relative_intensity": 16, "raman_active": false, "kinetic_energy": "Cu 55%, Te 27%, La 16%", "motion": "stretches Cu–Te"}, {"frequency_cm-1": 151, "symmetry": "B3g", "relative_intensity": null, "raman_active": true, "kinetic_energy": "Te 52%, Cu 48%", "motion": "stretches Cu–Te"}, {"frequency_cm-1": 152, "symmetry": "Ag", "relative_intensity": null, "raman_active": true, "kinetic_energy": "Te 51%, Cu 48%", "motion": "stretches Cu–Te"}, {"frequency_cm-1": 154, "symmetry": "B1g", "relative_intensity": null, "raman_active": true, "kinetic_energy": "S 90%", "motion": "stretches Cu–S"}, {"frequency_cm-1": 155, "symmetry": "B2u (∥ b)", "relative_intensity": 7, "raman_active": false, "kinetic_energy": "La 28%, Cu 28%, Te 28%"}, {"frequency_cm-1": 157, "symmetry": "B1u (∥ c)", "relative_intensity": 8, "raman_active": false, "kinetic_energy": "La 47%, Te 34%, Cu 19%"}, {"frequency_cm-1": 158, "symmetry": "B3u (∥ a)", "relative_intensity": 69, "raman_active": false, "kinetic_energy": "S 85%", "motion": "stretches Cu–S"}, {"frequency_cm-1": 164, "symmetry": "B2u (∥ b)", "relative_intensity": 26, "raman_active": false, "kinetic_energy": "La 56%, Te 36%"}, {"frequency_cm-1": 203, "symmetry": "Ag", "relative_intensity": null, "raman_active": true, "kinetic_energy": "S 93%"}, {"frequency_cm-1": 204, "symmetry": "B2u (∥ b)", "relative_intensity": 31, "raman_active": false, "kinetic_energy": "S 86%"}, {"frequency_cm-1": 239, "symmetry": "B1u (∥ c)", "relative_intensity": 100, "raman_active": false, "kinetic_energy": "S 88%"}, {"frequency_cm-1": 281, "symmetry": "B3g", "relative_intensity": null, "raman_active": true, "kinetic_energy": "S 98%"}]}, "ground_state": {"method": "r²SCAN+rVV10", "program": "dft", "energy_above_hull_meV_per_atom": 84, "magnetic_order": "none"}, "notes_on_the_results": {"notes": ["The Born charges, as means over directions and each element's atoms, are 2.79 for Sr, 3.87 for La, 0.52 for Cu, −2.26 for Te and −2.67 for S. A line's dipole needn't follow from the mean Born charges, since their principal values run from 2.59 to 4.68 for La, from −2.61 to −1.63 for Te and from −3.45 to −2.15 for S."]}, "run_times": {"this_property": ["r²SCAN+rVV10 finite-difference Γ-point phonons with their ground state, 2 runs (12 atoms): 2.8 min (80 k-points) and 12 min (288 k-points) on 16 vCPUs (Intel Xeon).", "r²SCAN DFPT permittivity and Born charges with their ground state (12 atoms, 80 k-points, further k-points of its own for the field's response): 72 s on 16 vCPUs (AMD EPYC).", "Together these used 4.3 vCPU-hours."]}}